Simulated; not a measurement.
{"formula": "C5H5F3N2O3", "space_group": "P2_1/c", "property": "relaxed structure and formation energy", "method": {"name": "r²SCAN+rVV10", "program": "dft", "known_error": "On molecular and organic crystals with hydrogen in our tests, none with a Hubbard U, it put 14 formation energies 0.1 eV per atom below their measured enthalpies, and made volumes 5% too small, on average. Its competing phases and elements may have used any of our builds. Put on one zero, their energies agreed within 0.13 meV per atom in nine of ten, but about one magnetic run in fifty ended in another state."}, "notes": ["The hull is built from a list of measured and predicted phases of these elements, in the same method. Most of those were relaxed by a learned potential and then loosely by DFT, which in a few left the potential's cell as it was.", "The formation energy leaves out zero-point energy, which matters with so much hydrogen, and in our tests those of compounds rich in N–H bonds lay 0.06 to 0.19 eV per atom below their measured enthalpies.", "The cohesive energy is relative to free atoms, and not to free molecules.", "An organic compound can lie far above the hull and still keep, since its bonds change only over high barriers.", "The groups are judged by their atoms' distances, and leave out bonds to metals.", "A label such as C1 counts that element's sites, in the structure's order.", "The formation energy is relative to graphite, H₂ molecules, O₂ molecules, N₂ molecules and F₂ molecules.", "Our list of phases has no other structure of this formula, so none was compared.", "In a crystal of molecules, the gap in r²SCAN+rVV10 was typically 35 to 45% narrower than by G₀W₀ in our tests."], "values": {"formation_energy_eV_per_atom": -0.865, "energy_above_hull_meV_per_atom": 155, "cohesive_energy_eV_per_atom": 4.81, "band_gap_eV": 3.63, "gap_is_direct": false, "least_direct_gap_eV": 3.65, "density_g_per_cm3": 1.92, "volume_Å3_per_atom": 9.52, "magnetic_order": "none", "covalent_groups_of_non_metals_per_formula_unit": {"C5H3F3N2O2": 1, "H2O": 1}, "dimensions_of_bonding": 0, "is_polar": false, "nearest_neighbours_Å": {"H–O": 0.97, "H–N": 1.03, "C–H": 1.08, "C–O": 1.23, "C–F": 1.33, "C–C": 1.35}, "neighbours": {"C1": "1 O at 1.24 Å and 2 N at 1.36 Å", "C2": "3 F (1 at 1.33, 1 at 1.34 and 1 at 1.35 Å) and 1 C at 1.51 Å", "C3": "2 C at 1.35 and 1.51 Å and 1 N at 1.36 Å", "C4": "1 H at 1.08 Å and 2 C at 1.35 and 1.44 Å (C–C–C 119°)", "C5": "1 O at 1.23 Å, 1 N at 1.39 Å and 1 C at 1.44 Å", "H1": "1 N at 1.05 Å, facing 1 O at 1.64 Å (N–H···O 178°)", "H2": "1 N at 1.03 Å, facing 1 O at 1.79 Å (N–H···O 175°)", "H3 and H5": "1 O at 0.97 to 0.98 Å, facing 1 O at 1.76 to 1.81 Å (O–H···O 156 to 175°)", "H4": "1 C at 1.08 Å", "O1 and O3": "1 C at 1.23 to 1.24 Å", "O2": "2 H at 0.97 and 0.98 Å (105° apart)", "N1 and N2": "1 H at 1.03 to 1.05 Å and 2 C at 1.36 to 1.39 Å (C–N–C 121 to 126°)", "F1, F2 and F3": "1 C at 1.33 to 1.35 Å"}, "lowest_mixture_of_other_formulas": [{"formula": "NH4(HF)3F", "space_group": "R3c", "share_of_atoms": 0.476, "formation_energy_eV_per_atom": -1.365, "structure_is_from": "the Materials Project"}, {"formula": "CO2", "space_group": "Pa-3", "share_of_atoms": 0.25, "formation_energy_eV_per_atom": -1.384, "structure_is_from": "the Materials Project"}, {"formula": "C", "share_of_atoms": 0.193}, {"formula": "N2", "space_group": "P4_2/mnm", "share_of_atoms": 0.071, "formation_energy_eV_per_atom": -0.047, "structure_is_from": "the Materials Project"}, {"formula": "CF4", "space_group": "C2/c", "share_of_atoms": 0.01, "formation_energy_eV_per_atom": -2.036, "structure_is_from": "the Materials Project"}], "energy_above_that_mixture_meV_per_atom": 155}, "measured": ["Measured at 113 K: a = 5.025 Å, b = 7.046 Å, c = 20.769 Å and β = 91.30° (Li et al., Acta Crystallographica E, 2010; COD 2226435). The relaxed volume is 6.8% smaller. In the measured cell, the relaxed fractional coordinates put every atom but H within 0.14 Å of its measured place, and every H within 0.22 Å. A measured place of H is often rough, above all where it was found with X-rays, which hardly see H and put it too near the atom that it is bonded to.", "Measured: volume 10.21 Å³/atom (113 K, diffraction)."], "structure": {"cell": {"a": 4.891, "b": 7.003, "c": 20.056, "beta": 93.71}, "sites": [["C", "4e", 0.0169, 0.2439, 0.0547], ["C", "4e", 0.0566, 0.1046, 0.3133], ["C", "4e", 0.1267, 0.5691, 0.8552], ["C", "4e", 0.3221, 0.6943, 0.84], ["C", "4e", 0.3592, 0.6348, 0.3794], ["H", "4e", 0.1837, -0.0061, 0.5813], ["H", "4e", 0.1877, 0.4936, 0.4585], ["H", "4e", 0.4208, 0.7087, 0.5884], ["H", "4e", 0.4481, 0.6711, 0.7986], ["H", "4e", 0.4437, 0.1736, 0.4658], ["O", "4e", 0.1693, 0.2171, 0.0088], ["O", "4e", 0.4125, 0.6676, 0.0654], ["O", "4e", 0.4665, 0.0122, 0.1294], ["N", "4e", 0.0362, 0.0953, 0.593], ["N", "4e", 0.1792, 0.6158, 0.4298], ["F", "4e", 0.0337, 0.2618, 0.3505], ["F", "4e", 0.1888, 0.5768, 0.2202], ["F", "4e", 0.2401, 0.1377, 0.2685]], "relaxed_in": "r²SCAN+rVV10", "before_relaxation": {"source": "a measured one from the Crystallography Open Database", "space_group": "P2_1/c", "cell": {"a": 5.025, "b": 7.046, "c": 20.769, "beta": 91.3}, "sites": [["C", "4e", 0.0202, 0.2399, 0.0555], ["C", "4e", 0.0641, 0.0904, 0.3135], ["C", "4e", 0.1262, 0.5809, 0.8545], ["C", "4e", 0.3191, 0.7043, 0.8403], ["C", "4e", 0.3566, 0.6288, 0.3804], ["H", "4e", 0.16, 0.018, 0.5831], ["H", "4e", 0.181, 0.501, 0.4561], ["H", "4e", 0.419, 0.734, 0.5834], ["H", "4e", 0.4296, 0.6828, 0.8045], ["H", "4e", 0.476, 0.164, 0.4642], ["O", "4e", 0.1704, 0.2152, 0.0102], ["O", "4e", 0.4089, 0.6602, 0.0636], ["O", "4e", 0.4696, 0.0094, 0.1273], ["N", "4e", 0.0381, 0.1039, 0.5942], ["N", "4e", 0.1761, 0.6123, 0.4298], ["F", "4e", 0.0404, 0.2479, 0.3484], ["F", "4e", 0.1686, 0.5666, 0.218], ["F", "4e", 0.2475, 0.1212, 0.2699]]}}, "notes_on_the_results": {"notes": ["DFT reaches this structure both by itself and after a learned potential has taken the relaxation's first steps. No distortion of lower symmetry was looked for, except any that an order of spins or orbitals brings, so the crystal may be unstable against one.", "Its volume ends 7% smaller than in the measured structure from which it began. The calculation leaves out thermal and zero-point expansion.", "The strongest bonds, judged by their lengths, form separate C₅H₃O₂N₂F₃ and H₂O groups, and the shortest contact between those is H–O at 1.64 Å. Between atoms other than H it is O–N at 2.69 Å.", "No moments survive from a start with parallel spins.", "The band gap is indirect, from the zone-boundary point k = (0.5, 0, 0) to a point near k = (0.5, 0.4, 0). The least direct gap lies at a point near k = (0.5, 0.27, 0). Here k is in the reciprocal axes of the conventional cell."]}, "run_times": {"relaxation_and_ground_state": ["The learned potential PET-MAD, first guess at the structure, which DFT may not use (72 atoms): 49 s on 4 vCPUs (AMD EPYC).", "r²SCAN+rVV10 single point, 2 runs (72 atoms, 18 k-points, spin-polarised): 21 to 24 s each on 16 vCPUs (Intel Xeon).", "r²SCAN+rVV10 relaxation, 5 runs (72 atoms): from 17 s (18 k-points, 2 steps) to 59 s (18 k-points, 14 steps) on 16 vCPUs, summing to 2.6 min.", "r²SCAN+rVV10 single point with band energies, 2 runs (72 atoms, 18 k-points): 25 s (bands at 32 k-points) and 36 s (bands at 58 k-points) on 16 vCPUs (Intel Xeon).", "Together these used 73 vCPU-minutes."]}}